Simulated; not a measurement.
{"formula": "Na3Ce2AcTe6", "space_group": "C2/m", "property": "orbital make-up of the electronic states", "method": {"name": "r²SCAN+rVV10, with Löwdin's projections of the states", "program": "our DFT code", "known_error": "In our tests on 61 crystals, our DFT code and VASP agreed within 0.05 eV on a centre and 1 point on a share nine times in ten, but another choice of orbitals often changes a share by 10 to 60% of itself, and typically moves a centre by 0.1 eV, or by 0.3 for an early metal's d and 0.7 for a metal's p."}, "notes": ["Our DFT code projects the states on free atoms' orbitals, made orthogonal by Löwdin's method, and our own script averages over energy, so counts and shares are approximate.", "A shell's centre is the mean energy of the middle 80% of its filled states, over all its element's atoms, and its marks are the means around their 10% and 90% points. Its count includes its share of the bonds, so a formally empty shell has one too.", "Energies are from the valence-band top, and states are counted down to −12 eV, or −17 for Ce 5d, Ac 6d, Te 5s and Te 5p. A shell may have gaps between its marks, so its centre is a mean and needn't be a level. Weight in a distant band can pull a mark far out, and the centre too.", "The shares of the highest filled and the lowest empty state are means over any states that are degenerate with them. Those within 0.3 eV can differ, since a flatter band nearby can outweigh that state.", "The rest of the states lies in shells that aren't named, such as most elements' outer s, or in no orbital, as between the atoms. Most metals' empty p shells aren't projected on, so their neighbours' counts and shares take in part of that weight.", "The d shells of Ce and Ac are wide enough to take in part of the neighbours' states, so their weight in the filled states can be too high.", "The f shell of Ac is empty in the free atom, so its count is mixed in from other states, and its weight in the filled states depends much on the projection.", "These states are calculated without spin–orbit coupling, which would split Ce 4f and Te 5p.", "The remaining notes are on the crystal's structure and ground state.", "r²SCAN leaves the 4f electron of trivalent Ce at the Fermi level, which can make an insulator a metal. A partly filled 4f shell has several states in r²SCAN, and a calculation can end in one that is up to 0.1 eV per atom above the lowest.", "r²SCAN+rVV10 can choose the wrong magnetic order, or give one to a crystal that really has none."], "caution": "The crystal's structure or ground state is in some doubt; see the notes after the results.", "structure": {"cell": {"a": 8.025, "b": 13.903, "c": 7.88, "beta": 109.93}, "sites": [["Na", "2a", 0, 0, 0], ["Na", "4g", 0, 0.3356, 0], ["Ce", "4h", 0, 0.1669, 0.5], ["Ac", "2d", 0, 0.5, 0.5], ["Te", "4i", 0.2398, 0, 0.7473], ["Te", "8j", 0.2461, 0.1715, 0.2537]], "relaxed_in": "r²SCAN+rVV10", "starting_structure": "a calculated one from the Alexandria database"}, "values": {"filled_shells": {"Ce 5d": {"electrons_per_atom": 1.8, "centre_eV": null, "lower_mark_eV": null, "upper_mark_eV": -1.6}, "Ce 4f": {"electrons_per_atom": 1.2, "centre_eV": -0.15, "lower_mark_eV": -1.4, "upper_mark_eV": 0.0}, "Ac 6d": {"electrons_per_atom": 1.9, "centre_eV": null, "lower_mark_eV": null, "upper_mark_eV": -1.6}, "Ac 5f": {"electrons_per_atom": 0.4, "centre_eV": -2.78, "lower_mark_eV": -10.3, "upper_mark_eV": -1.1}, "Te 5s": {"electrons_per_atom": 1.7, "centre_eV": -10.46, "lower_mark_eV": -10.7, "upper_mark_eV": -10.1}, "Te 5p": {"electrons_per_atom": 4.7, "centre_eV": -2.06, "lower_mark_eV": -3.1, "upper_mark_eV": -1.2}}, "shares_within_0.3_eV_of_the_valence_band_top_percent": {"Ce 4f": 99}, "shares_within_0.3_eV_of_the_conduction_band_bottom_percent": {"Ce 4f": 89, "Ce 5d": 4, "Te 5p": 3, "Ac 6d": 3, "the rest": 2}, "shares_of_the_highest_filled_state_percent": {"Ce 4f": 100}, "shares_of_the_lowest_empty_state_percent": {"Ce 4f": 92, "Ac 6d": 3, "Ce 5d": 3, "Te 5p": 1, "the rest": 1}}, "ground_state": {"method": "r²SCAN+rVV10", "program": "our DFT code", "energy_above_hull_meV_per_atom": 2, "magnetic_order": "antiferromagnetic"}, "notes_on_the_results": {"notes": ["Part of Ce 5d lies far down, among the s bands, which pull its lower mark down to −9.0 eV, and can pull its centre too, which comes out at −2.83 eV, so neither is given as a value.", "Part of Ac 6d lies far down, among the s bands, which pull its lower mark down to −10.5 eV, and can pull its centre too, which comes out at −3.24 eV, so neither is given as a value.", "The remaining notes are on the crystal's structure and ground state.", "Beside the open 4f shell of trivalent Ce, the gap in r²SCAN+rVV10 usually opens at the 4f levels, and one of this size was typically a third of HSE06's in our tests."]}, "run_times": {"this_property": ["Our DFT code, r²SCAN+rVV10 single point with density of states (12 atoms, 4×4×4 k-mesh, 648-point k-mesh for the density of states, spin-polarised): 3.8 min on 16 vCPUs (AMD EPYC)."]}}